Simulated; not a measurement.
{"formula": "Sc2FeCu", "space_group": "P4/mmm", "property": "orbital make-up of the electronic states", "method": {"name": "r²SCAN, with Löwdin's projections of the states", "program": "our DFT code", "known_error": "In our tests on 61 crystals, our DFT code and VASP agreed within 0.05 eV on a centre and 1 point on a share nine times in ten, but another choice of orbitals often changes a share by 10 to 60% of itself, and typically moves a centre by 0.1 eV, or by 0.3 for an early metal's d and 0.7 for a metal's p."}, "notes": ["Our DFT code projects the states on free atoms' orbitals, made orthogonal by Löwdin's method, and our own script averages over energy, so counts and shares are approximate.", "A shell's centre is the mean energy of the middle 80% of its filled states, over all its element's atoms, and its marks are the means around their 10% and 90% points. Its count includes its share of the bonds, so a formally empty shell has one too.", "Energies are from the Fermi level, and states are counted down to −12 eV, or −17 for Sc 3d. A shell may have gaps between its marks, so its centre is a mean and needn't be a level. Weight in a distant band can pull a mark far out, and the centre too.", "Densities of states are of both spins, and are converged to about 5%, except beside narrow peaks and in dips. Those at the Fermi level are averaged over about 0.1 eV, so beside a steep edge they take in its tail.", "The rest of the states lies in shells that aren't named, such as most elements' outer s, or in no orbital, as between the atoms. Most metals' empty p shells aren't projected on, so their neighbours' counts and shares take in part of that weight.", "The d shell of Sc is wide enough to take in part of the neighbours' states, so its weight in the filled states and at the Fermi level can be too high.", "The remaining notes are on the crystal's structure and ground state.", "r²SCAN puts the magnetic metals Cr, Fe and Co too low in energy beside many of their compounds, so one that has been made can seem unstable, most of all where that element is among its competing phases.", "r²SCAN can give a metal moments that are too large, or that the real one lacks, and can choose the wrong order."], "structure": {"cell": {"a": 3.194, "c": 6.588}, "sites": [["Sc", "2g", 0, 0, 0.2446], ["Fe", "1c", 0.5, 0.5, 0], ["Cu", "1d", 0.5, 0.5, 0.5]], "relaxed_in": "r²SCAN", "starting_structure": "a calculated one from the Alexandria database"}, "values": {"filled_shells": {"Sc 3d": {"electrons_per_atom": 2.0, "centre_eV": -1.68, "lower_mark_eV": -3.7, "upper_mark_eV": -0.3}, "Fe 3d": {"electrons_per_atom": 6.8, "centre_eV": -2.01, "lower_mark_eV": -3.2, "upper_mark_eV": -0.4}, "Cu 3d": {"electrons_per_atom": 9.7, "centre_eV": -3.34, "lower_mark_eV": -3.8, "upper_mark_eV": -2.7}}, "states_at_the_fermi_level_per_eV_per_atom": 0.98, "mean_states_per_eV_per_atom_in_ranges_from_the_fermi_level": {"−1.5 to 0 eV": 0.9, "−0.3 to 0 eV": 1.08, "0 to 0.3 eV": 0.92, "0 to 1.5 eV": 0.81}, "shares_at_the_fermi_level_percent": {"Sc 3d": 37, "Fe 3d": 35, "Cu 3d": 3, "the rest": 25}, "states_at_the_fermi_level_per_eV_per_atom_of_its_element": {"Sc 3d": 0.73, "Fe 3d": 1.39, "Cu 3d": 0.1}}, "ground_state": {"method": "r²SCAN", "program": "our DFT code", "energy_above_hull_meV_per_atom": 112, "magnetic_order": "ferromagnetic"}, "notes_on_the_results": {"notes": ["Within 1.5 eV of the Fermi level the density of states, per eV and atom and averaged over about 0.1 eV, is highest (1.12) at −0.25 eV. Within 1.5 eV of the Fermi level it is lowest (0.59) at +1.10 eV."]}, "run_times": {"this_property": ["Our DFT code, r²SCAN single point with density of states (4 atoms, 726 k-points, 4,410-point k-mesh for the density of states, spin-polarised): 67 s on 4 vCPUs (AMD EPYC).", "Our DFT code, r²SCAN single point with density of states (4 atoms, 2,312 k-points, 4,410-point k-mesh for the density of states, spin-polarised): 32 s on 16 vCPUs (AMD EPYC).", "Together these used 13 vCPU-minutes."]}}